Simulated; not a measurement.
{"reaction": "ZnMe2(OMe2) → ZnMe2 + Me2O", "what": "Loss of OMe2 from (dimethyl ether)dimethylzinc as a neutral molecule, in the gas", "ligands": {"Me": "methyl", "OMe2": "dimethyl ether"}, "about": "Each species is calculated as one uncharged molecule in vacuum, in its lowest form found, whatever its form in a real solid, liquid or vapour. Molecules are chosen to fill series, and some have never been made.", "series": ["Loss of L from ZnMe2L as a neutral molecule, in the gas", "Loss of OMe2 from Zn(OMe2)Z2 as a neutral molecule, in the gas"], "method": {"program": "The DFT code, in Gaussian basis sets, with all electrons and scalar relativity (X2C).", "structures": "Shapes, conformers and spins were searched with the learned potential OrbMol-v2. The lowest few of each spin were then relaxed in PBE0-D3(BJ), which also gave the harmonic vibrations. That used x2c-TZVPPall on C and H, and the energies' basis on other atoms.", "energies": "Single points on those structures, each with a search for lower electronic states, in x2c-TZVPPall (quadruple zeta from K on) with added diffuse functions, and with no counterpoise correction. Open shells are unrestricted, and so is a singlet where that lowers it. Each species has the spin that is lowest in ωB97M-V, which is the main method. ωB97M(2) is a double hybrid.", "CCSD(T)": "On restricted Hartree–Fock orbitals, in x2c-TZVPPall, plus MP2's change on going to x2c-QZVPPall with added diffuse functions. Hf to Hg instead have cc-pwCVTZ-PP and cc-pwCVQZ-PP, with core potentials. The valence is correlated, with any shells just under it, and the rest is frozen. It isn't extrapolated to a complete basis.", "thermal_terms": "An ideal gas at 1 bar, of rigid rotors with PBE0-D3(BJ)'s unscaled harmonic vibrations. The entropy of modes under about 100 cm⁻¹ is damped by Grimme's formula. Only one conformer counts, so entropies and free energies of floppy molecules are rough. All the methods share these terms, and the spin–orbit shift.", "charges_and_bond_orders": "Intrinsic charges and spin populations come from the DFT code's own form of intrinsic atomic orbitals, and bond orders are Wiberg–Mayer indices in similar orbitals.", "spin_orbit_coupling": "Only degenerate radicals' first-order lowering is counted, from their PBE0 orbitals, or for a free atom from the DFT code's built-in PBE atom."}, "check_against_measurements": "This reaction counts as unchecked, as the check had too few cases like it. On 25 measured binding enthalpies of neutral ligands (mostly CO on transition metals, and amines and ethers on group 13), ωB97M-V is off by a mean of 13 kJ/mol (12%), and misses the marks that were set beforehand.", "check_of_the_search": "Of 139 random reactions that were searched again, with 2.5 times the effort and other random starts, 0 of 263 species and 2 of 32 saddles came out over 4 kJ/mol lower. The largest fall in a barrier was 41 kJ/mol (13%). The reaction enthalpies moved by a mean of 0.1 kJ/mol (0.04%). That leaves out 1 whose repeat hadn't ended.", "products_less_reactants": {"enthalpy_at_298_K_kJ_per_mol": {"ωB97M-V": 24.9, "PBE0-D3(BJ)": 21.5, "r²SCAN-D4": 24.4, "ωB97M(2)": 25.8, "CCSD(T)": 29.8}, "agreement": "The 5 values agree on its sign. They span 8 kJ/mol, or 33% of ωB97M-V's.", "its_parts_kJ_per_mol": {"ωB97M-V electronic energy": 30.6, "spin–orbit shift": 0.0, "PBE0-D3(BJ) zero-point energy": -4.5, "heating to 298 K": -1.2}, "PBE0-D3(BJ)_entropy_at_298_K_J_per_mol_K": 136, "ωB97M-V_Gibbs_energy_at_1_bar_kJ_per_mol": {"298 K": -16, "500 K": -45, "700 K": -73}, "D3(BJ)_dispersion's_part_of_PBE0's_value_kJ_per_mol": 10.9}, "the_broken_bond_in_PBE0-D3(BJ)": {"ligand": "OMe2", "distances_Å": {"Zn–O": 2.436}, "bond_order": 0.05, "relaxed_force_constant_N_per_m": 14, "ligand's_intrinsic_charge_e": 0.01, "ligand's_Bader_charge_e": 0.01, "electronic_energy_to_part_the_unrelaxed_fragments_kJ_per_mol": 33, "their_relaxation_afterwards_kJ_per_mol": {"the rest": -5, "the ligand": 0}}, "ceilings_on_the_rate": {"method": "A rough ceiling, as no path was searched: the equilibrium constant, times the rate at which the two products would rejoin if every collision of hard spheres 5 Å across did so, and at most kT/h. A barrier to rejoining, a change of spin or the need to line up makes the real rate lower, perhaps by powers of ten. It's the forward rate alone, in the high-pressure limit, so a small molecule at a reactor's pressure can be far slower, and a surface far faster. The rates aren't checked against measurements, and an error of 10 kJ/mol changes one 8-fold at 300 °C. The methods share their entropies, whose error can be tenfold too, and isn't in the spread.", "200 °C": "In every method it's at the cap that kT/h sets, 10^13.0 per s, so the energies don't limit it.", "300 °C": "In every method it's at the cap that kT/h sets, 10^13.1 per s, so the energies don't limit it.", "400 °C": "In every method it's at the cap that kT/h sets, 10^13.1 per s, so the energies don't limit it."}, "species": [{"species": "ZnMe2(OMe2)", "name": "(dimethyl ether)dimethylzinc", "formula": "C4H12OZn", "spin": "singlet", "starts_relaxed": {"by the learned potential": 40, "by DFT, until clearly higher": 2}, "in_PBE0-D3(BJ)": {"bonds_to_the_centre": [{"ligand": "Me", "count": 2, "distances_Å": {"Zn–C": 1.941}, "bond_order": 0.54, "relaxed_force_constant_N_per_m": 214, "ligand's_intrinsic_charge_e": -0.61}, {"ligand": "OMe2", "count": 1, "distances_Å": {"Zn–O": 2.436}, "bond_order": 0.05, "relaxed_force_constant_N_per_m": 14, "ligand's_intrinsic_charge_e": 0.01}], "angles_degrees": {"C–Zn–C": [167], "C–Zn–O": [96]}, "centre's_charge_e": {"intrinsic": 1.21, "Bader": 0.88}, "dipole_moment_D": 2.81, "highest_filled_level_eV": -6.71, "orbital_gap_eV": 6.39, "zero_point_energy_kJ_per_mol": 398.9, "entropy_at_298_K_J_per_mol_K": 432, "strongest_harmonic_infrared_bands_[cm⁻¹,km/mol]": [[704, 126], [961, 70], [1211, 90], [3010, 119], [3063, 76]], "atoms_Å": "Zn 0.000 0.000 0.000; C -0.668 -0.532 1.743; H -1.744 -0.362 1.829; H -0.492 -1.595 1.932; H -0.186 0.031 2.547; C 0.256 0.633 -1.817; H 0.939 1.486 -1.853; H -0.688 0.954 -2.264; H 0.670 -0.149 -2.460; C 3.361 -0.393 -0.525; O 2.333 -0.563 0.421; C 2.795 -1.129 1.624; H 2.917 0.047 -1.415; H 3.816 -1.356 -0.783; H 4.141 0.273 -0.138; H 3.229 -2.120 1.447; H 1.942 -1.222 2.291; H 3.554 -0.490 2.090"}}, {"species": "ZnMe2", "name": "dimethylzinc", "formula": "C2H6Zn", "spin": "singlet", "starts_relaxed": {"by the learned potential": 16, "by DFT, until clearly higher": 1}, "in_PBE0-D3(BJ)": {"bonds_to_the_centre": [{"ligand": "Me", "count": 2, "distances_Å": {"Zn–C": 1.926}, "bond_order": 0.55, "relaxed_force_constant_N_per_m": 230, "ligand's_intrinsic_charge_e": -0.59}], "angles_degrees": {"C–Zn–C": [180]}, "centre's_charge_e": {"intrinsic": 1.17, "Bader": 0.82}, "dipole_moment_D": 0.0, "highest_filled_level_eV": -7.19, "orbital_gap_eV": 6.86, "zero_point_energy_kJ_per_mol": 184.7, "entropy_at_298_K_J_per_mol_K": 304, "strongest_harmonic_infrared_bands_[cm⁻¹,km/mol]": [[620, 48], [718, 102], [1207, 9], [3038, 32], [3121, 50]], "atoms_Å": "Zn 0.000 0.000 0.000; C 0.203 0.789 -1.746; H 0.843 1.673 -1.708; H 0.653 0.083 -2.448; H -0.763 1.095 -2.156; C -0.202 -0.788 1.746; H -1.200 -0.601 2.151; H -0.056 -1.871 1.712; H 0.525 -0.378 2.451"}}, {"species": "Me2O", "name": "dimethyl ether", "formula": "C2H6O", "smiles": "COC", "spin": "singlet"}], "run_times": ["search over shapes, conformers and spins, with the learned potential OrbMol-v2, 3 runs (9 to 18 atoms): 13 to 181 s each on 4 vCPUs (AMD EPYC).", "PBE0-D3(BJ) relaxations and vibrations, in the DFT code (18 atoms): 130 s on 8 vCPUs (AMD EPYC).", "single points in four functionals, with PBE0's charges and bond orders, in the DFT code (18 atoms): 76 s on 8 vCPUs (AMD EPYC).", "PBE0-D3(BJ) relaxations and vibrations, in the DFT code, 2 runs (9 atoms): 11 to 27 s each on 4 vCPUs (AMD EPYC).", "single points in four functionals, with PBE0's charges and bond orders, in the DFT code, 2 runs (9 atoms): 22 to 24 s each on 4 vCPUs (AMD EPYC).", "CCSD(T) in a triple-zeta basis, and MP2 in a quadruple-zeta one, in the DFT code (18 atoms): 243 s on 16 vCPUs (AMD EPYC).", "CCSD(T) in a triple-zeta basis, and MP2 in a quadruple-zeta one, in the DFT code, 2 runs (9 atoms): 9 to 18 s each on 8 vCPUs (AMD EPYC).", "PBE0-D3(BJ) single points of the two unrelaxed fragments, in the DFT code (9 atoms): 9 s on 4 vCPUs (AMD EPYC)."]}